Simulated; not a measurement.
{"what": "the C 1s, Mo 3d and O 1s XPS lines at a defect", "defect": "interstitial C", "place": "in the electrode's outer plane at interface 1", "stack": "amorphous Al₂O₃ between Mo(110) electrodes with 6.2 more O per nm²", "series": ["XPS lines: Interstitials at interface 1, in a stack of amorphous Al₂O₃ between Mo(110) electrodes with 6.2 more O per nm², by the element"], "model": "The clean cell has 259 atoms and an area of 112 Å², with sides of 10.3 and 10.9 Å. It repeats the electrode and the oxide with no vacuum, so it's a shorted capacitor with two interfaces, whose outer planes of metal are 19.3 Å apart. The electrode is 5 atomic planes of bcc Mo(110). It has r²SCAN's lattice. The oxide has 7 O atoms beyond its formula for each interface. So thin a glass lies partly in layers along the electrodes. The learned potential PET-MAD melted the oxide and cooled it over 19 ps to its bulk's density, with springs that kept the electrode whole and the layers from mixing. r²SCAN took one of 3 such stacks, in which less space charge was frozen than in the lowest, tried 14 local disturbances on it (none of the last round lowered it by over 0.06 eV), and relaxed its atoms and period. It is one model, and a real interface has many structures. A barrier comes from a straight line through the oxide's inner potentials, extended towards the metal, though in a glass they can bend. ", "method": "XPS binding energies by ΔSCF in VASP 6.6.1, with plane waves to 420 eV and PAW potentials, in the meta-GGA r²SCAN, the meta-GGA LAK and the GGA PBEsol, each self-consistent. A binding energy is the total energy with one core electron taken from one atom, less the ground state's, with the atoms held. The valence electrons relax about the hole. The hole is spherical and has no spin, and the other core electrons are frozen, so there are no multiplets, spin–orbit splittings, satellites or widths. The structures were relaxed beforehand in our DFT code's r²SCAN. The runs have the one k-point (¼, ¼, 0), 0.2 eV of Gaussian smearing and no spin. The electron goes to the Fermi level, so the cell stays neutral. The hole's periodic images are removed by this study's own model of a Gaussian charge between grounded plates, with the oxide's calculated optical permittivity. The metal's electrons screen the hole, partly on its own atom, whose gain is counted in the bands within about 1 eV of the Fermi level. Holes are made only in the metal and within about 5.5 Å of it, since in so small a cell a further one and its images can pull the oxide's conduction band down to the Fermi level. The defect has the lowest form that a search found near its site, from starts that were built by rule or proposed by learned potentials. It's named as it was built, and its bonds show what it became. Only a few of the added and near atoms have a hole. Most near ones were picked for a bond to an added atom or for the largest change of their potential in our DFT code, so they aren't typical. The Fermi level sets its charge. Its own images are removed by that model too, with the static permittivity and a charge that is fitted to the far atoms' levels. The PAW files are Al_GW, C, Mo_sv and O. Where mixing didn't settle, a run went on by direct minimisation, and any error from FEXCP is that first try's.", "known_errors": "Against measurements, this study's HSE06 values (r²SCAN's at metals) were off on average by 0.32 eV (28.4%) in 55 shifts of atoms at interfaces or defects (with the right sign in 50 of the 51 of 0.3 eV or more), 0.33 eV (12.1%) in 16 shifts between layers (with the right sign in 16 of the 16 of 0.3 eV or more) and 0.42 eV (42% of a typical shift of 1 eV) in 38 lines counted from another element's or from a metal's Fermi level. Our marks are 25% with nine right signs in ten for each of the first two groups, and 0.5 eV for the third. By those, the first misses. Without GeO₂'s values, whose miss led us to change Ge's PAW file, the first group was 0.29 eV (26.6%) off, and the first misses. 49 more measured values have no calculated one. A measured peak's assignment to a bonding is itself often inferred, and some were measured on another shell, as Ga's and Ge's 3d. Of the shifts in the first two groups, O's 12 were 0.50 eV (32.1%) off. As a test of the frozen core, HSE06's shifts between gas molecules were set against all-electron ΔSCF in PySCF: C 1s was, on average over 6 shifts, 0.09 eV (2%) off, mostly too large; Mo 3d was, in one shift, 0.33 eV (7%) too large; O 1s was, on average over 15 shifts, 0.02 eV (1%) off. The oxide's binding energies include this model's interface dipole, and are probably too high: against 18 measurements, such stacks' barriers for electrons in our DFT code's HSE06 were 0.8 eV off on average (25%) with oxidised interfaces and 1.3 eV (42%) with stoichiometric ones, mostly too low. In r²SCAN, in two stacks on Ru, a 4 × 4 mesh of k-points lowered the metal's line by 0.12 to 0.13 eV, which can be most of a metal atom's shift, and six of the oxide's by up to 0.06 eV (6% of a shift of 1 eV). In four stacks, twice the area moved eight of the oxide's lines by −0.07 to +0.12 eV. It raised most those whose hole draws part of an electron into the oxide, as happens where the barrier is low. ", "notes": ["With the defect, 5 bonds beyond the defect's own atoms have formed or broken, so the changes include a rearrangement of the stack."], "conventions": "A shift is positive where the binding energy is higher, and counts from a layer's mean line in the clean stack: Mo 3d from that of the electrode and O 1s from that of the amorphous Al₂O₃. A mean line is that of the layer's regular inner atoms, with their mean initial state and the mean screening of up to three of them. In the oxide they are those 3 to 5.5 Å from the metal, which screens them more than it would a thick film, and so unevenly that this zero is uncertain by a few tenths of an eV. A shift's initial-state part is that of the core's Kohn–Sham level in the ground state, and its final-state part is the rest, which comes from how the hole is screened. Each binding energy is calculated as a difference from the same line in a gas, and put on an absolute scale by the measured C 1s at 290.91 eV in CH₄ (as given in Huang, J. Chem. Theory Comput., 20, 7990, 2024), Mo 3d₅/₂ at 233.9 eV in Mo(C₅H₅)₂H₂ (as given in Wiebelhaus, Inorg. Chem.) and O 1s at 539.9 eV in H₂O (as given in Huang, J. Chem. Theory Comput., 20, 7990, 2024). A shift uses no measured value. Bader charges are our DFT code's, in r²SCAN, without the hole. Atoms keep their numbers in the clean stack. A depth counts from the plane that divides two layers, which an interface's own atoms can lie on either side of. Added atoms follow the last. A change is an atom's binding energy with the defect, less its own in the clean stack. Places in Å count from the defect's centre, with z across the layers.", "mean_lines_of_the_clean_stack": [{"line": "Mo 3d", "layer": "electrode", "inner_atoms": 16, "of_which_a_hole_counts_in_the_mean": 1, "shift_eV": "the zero", "Mo 3d₅/₂ binding energy from the Fermi level, eV": {"r²SCAN": 228.07, "LAK": 228.12, "PBEsol": 228.13}, "standard_deviation_of_their_initial_state_shifts_in_PBEsol_eV": 0.01}, {"line": "O 1s", "layer": "amorphous Al₂O₃", "inner_atoms": 34, "of_which_a_hole_counts_in_the_mean": 3, "shift_eV": "the zero", "O 1s binding energy from the Fermi level, eV": {"r²SCAN": 531.95, "LAK": 531.96, "PBEsol": 531.96}, "standard_deviation_of_their_initial_state_shifts_in_PBEsol_eV": 0.45, "part of the line that is screening by the other layers, in the continuum model, eV": -0.55}], "the_same_atoms_in_the_clean_stack": [{"atom": "Mo79", "place": "in the electrode's outer plane at interface 1", "bonds_angstrom": {"O250": 2.273, "O165": 2.276, "Mo62": 2.573, "Mo80": 2.597, "Mo78": 2.641, "Mo59": 2.825, "Mo64": 3.105, "Mo55": 3.139}, "bader_charge": 0.36, "Mo 3d shift, eV": {"r²SCAN": 0.05, "LAK": 0.04, "PBEsol": 0.04}, "parts_of_PBEsol's_shift_eV": {"initial_state": 0.16, "final_state": -0.12}, "Mo 3d₅/₂ binding energy from the Fermi level, eV": {"r²SCAN": 228.12, "LAK": 228.15, "PBEsol": 228.16}}, {"atom": "O165", "place": "1.2 Å outside the electrode's outer plane at interface 1", "bonds_angstrom": {"Al201": 1.826, "Mo76": 2.214, "Mo79": 2.276, "Mo72": 2.293, "Mo80": 2.543}, "bader_charge": -1.41, "O 1s shift, eV": {"r²SCAN": -1.06, "LAK": -1.2, "PBEsol": -0.84}, "parts_of_PBEsol's_shift_eV": {"initial_state": 0.81, "final_state": -1.65}, "O 1s binding energy from the Fermi level, eV": {"r²SCAN": 530.89, "LAK": 530.76, "PBEsol": 531.12}}], "with_the_defect": [{"place": "in the electrode's outer plane at interface 1", "new_bonds_angstrom": {"Mo55–C260": 2.16, "Mo68–C260": 2.16, "Mo72–C260": 1.97, "Mo75–C260": 2.01, "Mo76–Mo79": 3.19, "Mo79–C260": 2.18}, "broken_bonds_angstrom": {"Mo56–Mo72": 3.8, "Mo76–O248": 2.72, "Mo79–O165": 3.45, "Mo80–O165": 3.59}, "atoms_with_a_hole": [{"atom": "C260", "which": "added", "place": "in the electrode's outer plane at interface 1", "bonds_angstrom": {"Mo72": 1.971, "Mo75": 2.006, "Mo68": 2.163, "Mo55": 2.164, "Mo79": 2.183}, "bader_charge": -1.47, "C 1s binding energy from the Fermi level, eV": {"r²SCAN": 282.63, "LAK": 282.56, "PBEsol": 283.01}}, {"atom": "Mo79", "which": "bonded to the added C", "place": "in the electrode's outer plane at interface 1", "bonds_angstrom": {"C260": 2.183, "O250": 2.468, "Mo62": 2.539, "Mo80": 2.718, "Mo59": 2.735, "Mo78": 2.76, "Mo64": 3.138, "Mo76": 3.189}, "bader_charge": 0.4, "Mo 3d shift, eV": {"r²SCAN": -0.04, "LAK": -0.05, "PBEsol": -0.04}, "parts_of_PBEsol's_shift_eV": {"initial_state": 0.08, "final_state": -0.12}, "Mo 3d₅/₂ binding energy from the Fermi level, eV": {"r²SCAN": 228.03, "LAK": 228.07, "PBEsol": 228.08}, "change_eV": {"r²SCAN": -0.09, "LAK": -0.08, "PBEsol": -0.08}, "parts_of_PBEsol's_change_eV": {"initial_state": -0.08, "final_state": 0.0}}, {"atom": "O165", "which": "3.6 Å from the defect's centre", "place": "1.9 Å into the amorphous Al₂O₃ from the electrode's outer plane at interface 1", "bonds_angstrom": {"Al201": 1.76, "Mo76": 2.061, "Mo72": 2.105}, "bond_angles_degrees": [75, 101, 146], "bader_charge": -1.39, "O 1s shift, eV": {"r²SCAN": -1.73, "LAK": -1.87, "PBEsol": -1.48}, "parts_of_PBEsol's_shift_eV": {"initial_state": -0.11, "final_state": -1.37}, "O 1s binding energy from the Fermi level, eV": {"r²SCAN": 530.23, "LAK": 530.1, "PBEsol": 530.48}, "its_gain_of_electrons_with_the_hole_in_r²SCAN": -0.03, "change_eV": {"r²SCAN": -0.67, "LAK": -0.66, "PBEsol": -0.64}, "parts_of_PBEsol's_change_eV": {"initial_state": -0.92, "final_state": 0.28}}], "near_atoms_angstrom": {"C260": [0.0, 0.0, 0.0], "Mo72": [-1.29, -1.37, 0.58], "Mo75": [1.42, 1.41, 0.03], "Mo55": [-0.04, 0.01, -2.16], "Mo68": [-1.43, 1.61, -0.18], "Mo79": [1.56, -1.51, -0.15], "O250": [2.41, 0.2, 1.41], "O163": [-0.8, -0.53, 2.67], "O215": [-1.48, 2.21, 1.99], "Al197": [-0.72, 1.12, 3.12], "Mo59": [0.2, -2.69, -2.21], "Mo62": [2.64, -0.64, -2.28], "Mo56": [-2.65, 0.68, -2.31], "Mo51": [-0.26, 2.77, -2.26], "O165": [-0.8, -2.92, 1.92], "Al201": [0.04, -2.01, 3.17], "Mo60": [-2.37, -2.07, -2.14]}, "PBEsol's initial-state changes of the near atoms' lines, with no hole, eV": {"Mo72 3d": -0.03, "Mo75 3d": -0.11, "Mo55 3d": -0.04, "Mo68 3d": -0.06, "Mo79 3d": -0.08, "O250 1s": -0.4, "O163 1s": -0.15, "O215 1s": -0.29, "Al197 2p": -0.26, "Mo59 3d": -0.04, "Mo62 3d": 0.01, "Mo56 3d": -0.09, "Mo51 3d": 0.03, "O165 1s": -0.92, "Al201 2p": -0.48, "Mo60 3d": -0.05}}], "agreement_of_the_functionals_on_the_changes": {"margin": 0.1, "all methods": {"on_each_atom's_sign": {"agree": 1, "disagree": 0, "too_close_to_tell": 1}, "on_each_pair's_order": {"agree": 1, "disagree": 0}}, "LAK against r²SCAN": {"on_each_atom's_sign": {"agree": 1, "disagree": 0, "too_close_to_tell": 1}, "on_each_pair's_order": {"agree": 1, "disagree": 0}, "mean_difference": 0.01, "mean_absolute_difference_as_percent_of_the_mean_size": 2.6, "mean_absolute_difference_in_changes_between_atoms_as_percent_of_their_mean_size": 0.0}, "PBEsol against r²SCAN": {"on_each_atom's_sign": {"agree": 1, "disagree": 0, "too_close_to_tell": 1}, "on_each_pair's_order": {"agree": 1, "disagree": 0}, "mean_difference": 0.02, "mean_absolute_difference_as_percent_of_the_mean_size": 5.3, "mean_absolute_difference_in_changes_between_atoms_as_percent_of_their_mean_size": 3.4}}, "median minutes for one hole on 32 CPUs, with each functional starting from the last one's orbitals": {"PBEsol": 9.4, "r²SCAN": 4.9, "LAK": 4.8}, "run_times": ["single points of the ground state in VASP, in PBEsol, then r²SCAN, then LAK, 2 runs (259 to 260 atoms): 910 to 1,829 s each on 32 vCPUs (AMD EPYC).", "single points with a core hole in VASP, in PBEsol, then r²SCAN, then LAK, 9 runs (259 to 260 atoms): 705 to 1,702 s each on 32 vCPUs (AMD EPYC, Intel Xeon)."]}